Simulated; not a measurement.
{"formula": "Cr4O3F9", "space_group": "P1", "property": "magnetic ground state among collinear orders", "method": {"name": "r²SCAN+U (U = 1 eV on Cr)", "program": "dft", "known_error": "On oxides and halides with a U in our tests, it told rightly whether a magnet has a net moment or is an antiferromagnet in 158 of 184, missed measured ordered moments by 0.3 μB on average, and gave an order to 10 of 11 that really have none. Its competing phases and elements may have used any of our builds. Put on one zero, their energies agreed within 0.13 meV per atom in nine of ten, but about one magnetic run in fifty ended in another state."}, "notes": ["The moments are spins alone, and a site's is that within a sphere whose radius is about 0.4 of its atom's shortest bond.", "A label such as Cr1 counts that element's sites, in the structure's order.", "In our tests on five chlorides and bromides, the gap in r²SCAN with a U was up to 1.5 eV too narrow. We have tested no fluoride, whose gap may be several eV too narrow."], "caution": "Some of these results are doubtful; see the notes after them.", "values": {"magnetic_order": "ferromagnetic", "kind_of_order_is_decided_in_this_method": false, "net_moment_μB_per_formula_unit": 9.0, "magnetisation_T": 0.58, "site_moments_μB": {"Cr1": 2.04, "Cr2": 1.2, "Cr3": 2.33, "Cr4": 2.11, "O1": -0.21, "O2": -0.37, "O3": -0.17, "F9": 0.03}, "list_of_orders": [{"order": "spins opposed in none of the Cr2–Cr3 pairs at 3.33 Å, none of the Cr1–Cr4 pairs at 3.35 Å, none of the Cr1–Cr2 pairs at 3.50 Å, none of the Cr2–Cr3 pairs at 3.57 Å, all of the Cr3–Cr4 pairs at 3.58 Å and all of the Cr2–Cr3 pairs at 3.63 Å", "energy_meV_per_magnetic_atom": -1.8}, {"order": "parallel spins", "energy_meV_per_magnetic_atom": 0}, {"order": "spins opposed in none of the Cr2–Cr3 pairs at 3.33 Å, none of the Cr1–Cr4 pairs at 3.35 Å, none of the Cr1–Cr2 pairs at 3.50 Å, all of the Cr2–Cr3 pairs at 3.57 Å, all of the Cr3–Cr4 pairs at 3.58 Å and none of the Cr2–Cr3 pairs at 3.63 Å", "energy_meV_per_magnetic_atom": 0.0}, {"order": "spins opposed in all of the Cr2–Cr3 pairs at 3.33 Å, all of the Cr1–Cr4 pairs at 3.35 Å, all of the Cr1–Cr2 pairs at 3.50 Å, all of the Cr2–Cr3 pairs at 3.57 Å, all of the Cr3–Cr4 pairs at 3.58 Å and all of the Cr2–Cr3 pairs at 3.63 Å", "energy_meV_per_magnetic_atom": 192}]}, "structure": {"cell": {"a": 4.86, "b": 5.187, "c": 8.553, "alpha": 73.17, "beta": 89.48, "gamma": 62.45}, "sites": [["Cr", "1a", 0, 0, 0], ["Cr", "1a", 0.2131, 0.509, 0.7342], ["Cr", "1a", 0.5196, 0.9968, 0.4984], ["Cr", "1a", 0.7719, 0.519, 0.2398], ["O", "1a", 0.0933, 0.2598, 0.8213], ["O", "1a", 0.9428, 0.7658, 0.1816], ["O", "1a", 0.9575, 0.7583, 0.565], ["F", "1a", 0.0191, 0.2515, 0.1231], ["F", "1a", 0.0733, 0.2557, 0.4341], ["F", "1a", 0.4466, 0.7455, 0.6878], ["F", "1a", 0.4489, 0.7519, 0.0546], ["F", "1a", 0.5005, 0.2601, 0.6214], ["F", "1a", 0.5115, 0.7518, 0.3715], ["F", "1a", 0.5718, 0.2722, 0.9274], ["F", "1a", 0.5745, 0.2591, 0.3079], ["F", "1a", 0.9927, 0.7615, 0.8672]], "relaxed_in": "r²SCAN+U (U = 1 eV on Cr)", "starting_structure": "a calculated one from the Alexandria database"}, "ground_state": {"method": "r²SCAN+U", "program": "dft", "energy_above_hull_meV_per_atom": 86}, "notes_on_the_results": {"notes": ["By their coarse meshes of k-points, the list's energies can be several meV off.", "The magnetic order is undecided, since the lowest states are too close to rank with confidence. One of them has opposed spins and no net moment, and the values are for another. The pairs that O or F bridges at over 140° are Cr–O–Cr at 3.50 Å (157°); and Cr–F–Cr at 3.61 to 3.76 Å (140 to 147°).", "This is the lowest state found from 37 collinear starts. The list's distances and energies, per Cr, are from rougher runs with fewer k-points, on the structure relaxed from parallel spins. The differences below zero are too small for those runs to tell, and the lowest had no final run. In the rougher runs, an opposed order at −1.8 meV per Cr has a gap in r²SCAN+U that is 0.19 eV wider than parallel spins'. The list leaves out further states, from +1.4 up.", "The electrons with a U may settle in several states, and this is the lowest that a search found in this cell."]}}